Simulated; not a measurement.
{"formula": "La2MnTiO6", "space_group": "P2_1/c", "property": "lattice thermal conductivity", "of": {"temperature_K": 300}, "method": {"name": "the phonons' Boltzmann equation with three-phonon, four-phonon and isotope scattering but none by spins, and wave-like tunnelling between branches, on forces from r²SCAN+U", "program": "The DFT code, phono3py 4.13 and FourPhonon 1.3, with our own scripts for the force constants", "known_error": "In our test of r²SCAN near 300 K on 44 crystals that are bonded in three dimensions, it lay typically 13% above single crystals' measured values and 50% above polycrystals', and one in ten was off by a factor of 2. None of those was a metal or a magnet, or held hydrogen."}, "notes": ["The crystal is taken as perfectly ordered, and any mixing of its elements on one kind of site, as in a solid solution, would usually lower the conductivity, and greatly if their masses differ widely.", "The conductivity is a mean over directions, for the perfect lattice as it is at 0 K, whether or not that survives to this temperature.", "The force constants were fitted to the forces in 36 randomly displaced supercells, with Born charges found by perturbation theory with PBEsol+U, on the crystal as relaxed in that, with a U of 3.9 eV on Mn.", "The forces are those of the antiferromagnetic state that was calculated, at 0 K. Heat that the spins carry is left out, and so is their scattering of phonons. That scattering would lower the lattice's part, above all where the spins are disordered. In our test at 300 K, MnF₂, MnO and MnTe, and NiO and Fe₂O₃ with a U, came out at 0.7 to 1.4 times their measured conductivities, but Cr₂O₃ at 3.4 times.", "The strongest bonds set the cubic forces' share, which says little of a loosely held atom.", "The carriers' medians are weighted by the heat that each mode carries, and that of the free path needn't be the product of the other two. These medians follow whichever modes still carry the heat, so more scattering can raise them.", "Branches are counted from the lowest at each wavevector.", "The phonons' mesh has 315 wavevectors, and a listed mode's share of the heat is that of all its equivalent wavevectors together. The modes nearest Γ also stand for the longer waves that the mesh misses, so their shares, and those of the lowest frequencies, depend on the mesh.", "Tunnelling between branches is in the conductivity, and is left out of the shares of the heat and of the medians.", "The heat capacity and the diffusivity too are the vibrations' alone.", "Wavevectors q are in the reciprocal axes of the conventional cell.", "The remaining notes are on the crystal's structure and ground state.", "In our tests on oxides of divalent Mn or Ni, the gap in r²SCAN with a U was mostly too narrow, by up to 1.8 eV.", "r²SCAN+U can choose the wrong magnetic order, or give one to a crystal that really has none."], "structure": {"cell": {"a": 5.606, "b": 5.723, "c": 9.736, "beta": 125.04}, "sites": [["La", "4e", 0.259, 0.0447, 0.7492], ["Mn", "2a", 0, 0, 0], ["Ti", "2d", 0.5, 0, 0.5], ["O", "4e", 0.1718, 0.0281, 0.2621], ["O", "4e", 0.2644, 0.6944, 0.0457], ["O", "4e", 0.3576, 0.2181, 0.0502]], "relaxed_in": "r²SCAN+U (U = 1.7 eV on Mn and 1.4 eV on Ti)", "starting_structure": "a calculated one from the Materials Project"}, "values": {"conductivity_W_per_m_K": 3.4, "conductivity_by_axis_W_per_m_K": {"a": 3.7, "b": 2.8, "c": 3.9}, "principal_conductivities_W_per_m_K": [2.8, 3.6, 3.9], "isotopically_pure_conductivity_W_per_m_K": 3.4, "conductivity_in_100_nm_grains_W_per_m_K": 2.4, "conductivity_by_axis_within_one_100_nm_grain_W_per_m_K": {"a": 2.5, "b": 2.1, "c": 2.6}, "frequency_below_which_heat_is_carried_in_100_nm_grains_cm-1": {"50%": 64, "90%": 219}, "percent_of_heat_by_the_lowest_three_branches_in_100_nm_grains": 70, "lattice_thermal_diffusivity_mm2_per_s": 1.3, "isochoric_heat_capacity_MJ_per_m3_K": 2.66, "heat_carriers": {"median_free_path_nm": 44, "median_speed_km_per_s": 3.0, "median_lifetime_ps": 12, "percent_of_heat_capacity_that_carries_half_the_heat": 0.36}, "frequency_below_which_heat_is_carried_cm-1": {"50%": 52, "90%": 171}, "percent_of_heat_by_frequency_cm-1": {"0 to 50": 42, "50 to 75": 35, "75 to 100": 7, "100 to 125": 3, "125 to 150": 2, "150 to 175": 2, "175 to 200": 2, "200 to 225": 1, "225 to 250": 1, "over 250": 5}, "percent_of_heat_by_branch": {"1": 22, "2": 29, "3": 28, "4": 2, "5": 1, "6": 1, "7 to 60": 17}, "modes_that_carry_the_most_heat": [{"branch": 3, "at": "q = (1/9, 0, −1/5)", "equivalent_wavevectors": 2, "frequency_cm-1": 50, "speed_km_per_s": 6.3, "lifetime_ps": 32, "percent_of_heat": 7.2}, {"branch": 3, "at": "q = (1/9, 0, 0)", "equivalent_wavevectors": 2, "frequency_cm-1": 52, "speed_km_per_s": 6.0, "lifetime_ps": 25, "percent_of_heat": 5.5}, {"branch": 2, "at": "q = (0, 1/7, 0)", "equivalent_wavevectors": 2, "frequency_cm-1": 31, "speed_km_per_s": 3.5, "lifetime_ps": 36, "percent_of_heat": 3.2}, {"branch": 2, "at": "q = (0, 0, 1/5)", "equivalent_wavevectors": 2, "frequency_cm-1": 31, "speed_km_per_s": 3.6, "lifetime_ps": 40, "percent_of_heat": 3.2}, {"branch": 3, "at": "q = (0, 0, 1/5)", "equivalent_wavevectors": 2, "frequency_cm-1": 52, "speed_km_per_s": 5.9, "lifetime_ps": 14, "percent_of_heat": 2.9}, {"branch": 3, "at": "q = (1/9, 1/7, −1/5)", "equivalent_wavevectors": 4, "frequency_cm-1": 67, "speed_km_per_s": 5.2, "lifetime_ps": 8.6, "percent_of_heat": 2.6}, {"branch": 3, "at": "q = (0, 1/7, 1/5)", "equivalent_wavevectors": 4, "frequency_cm-1": 71, "speed_km_per_s": 4.9, "lifetime_ps": 9.5, "percent_of_heat": 2.5}, {"branch": 3, "at": "q = (1/9, 1/7, 0)", "equivalent_wavevectors": 4, "frequency_cm-1": 70, "speed_km_per_s": 5.3, "lifetime_ps": 8.2, "percent_of_heat": 2.5}], "heat_capacity_weighted_anharmonic_linewidth_percent_of_frequency": 3.6, "cubic_forces_at_classical_thermal_displacements_percent_of_harmonic": 15, "four_phonon_percent_of_heat_carrying_phonons_scattering": 6, "tunnelling_percent_of_conductivity": 14}, "ground_state": {"method": "r²SCAN+U", "program": "dft", "energy_above_hull_meV_per_atom": 0, "magnetic_order": "antiferromagnetic"}, "notes_on_the_results": {"notes": ["The direction of the lowest principal value lies along b.", "The conductivity would be 6% higher without four-phonon scattering, and unchanged in the relaxation-time approximation.", "Our own correction for the longest sound waves, which phono3py's mesh samples poorly, gives 18% of the conductivity.", "The grains' walls are taken to scatter every phonon. The conductivity in grains includes 0.48 W/(m K) of tunnelling, which was calculated again with the walls' scattering added to the modes' widths. The values by axis within one grain include tunnelling.", "Tunnelling isn't calculated again for the mean values without four-phonon scattering and with one isotope of each element, but is held at 0.48 W/(m K).", "By the fitted force constants, the lowest optical mode at Γ is 84 cm⁻¹, with 89% of its kinetic energy on La; and the lowest mode of the waves that double the cell, at q = (1/2, 1/2, 1/2), is 63 cm⁻¹, with 82% of its kinetic energy on La. A mode can be low because its atoms are heavy, so these shares needn't show which atom is held most loosely.", "A separate calculation of its harmonic spectrum, by frozen waves, found no imaginary mode at its own wavevectors."]}, "run_times": {"this_property": ["Drawing of randomly displaced supercells: 3 s on 4 vCPUs (AMD EPYC).", "r²SCAN+U single point, 40 runs (spin-polarised): from 39 s (120 atoms, 3 k-points) to 4.1 min (200 atoms, 6 k-points) on 16 vCPUs (AMD EPYC), summing to 60 min.", "PBEsol+U single point (40 atoms, 16 k-points, spin-polarised): 30 s on 4 vCPUs (AMD EPYC).", "PBEsol+U single point (40 atoms, 80 k-points, spin-polarised): 27 s on 16 vCPUs (AMD EPYC).", "PBEsol+U relaxation (40 atoms, 16 k-points, spin-polarised, 5 steps): 23 s on 16 vCPUs (AMD EPYC).", "PBEsol+U single point with band energies, 2 runs (40 atoms, 80 k-points, spin-polarised): 36 s (bands at 12 k-points) and 61 s (bands at 61 k-points) on 16 vCPUs (AMD EPYC).", "PBEsol+U DFPT permittivity and Born charges with their ground state (40 atoms, 32 k-points, further k-points of its own for the field's response, spin-polarised): 2.6 min on 16 vCPUs (AMD EPYC).", "phono3py and FourPhonon, phonon Boltzmann transport with three-phonon scattering and randomly sampled four-phonon processes, after a fit of force constants to given forces (20 atoms, 315 three-phonon q-points): 6.9 min on 16 vCPUs (AMD EPYC).", "Together these used 19 vCPU-hours."]}}